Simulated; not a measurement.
{"formula": "Na2In2SiS6", "space_group": "Cc", "property": "relaxed structure and formation energy", "method": {"name": "r²SCAN", "program": "dft", "known_error": "On compounds other than oxides and halides in our tests, it missed measured formation enthalpies by 0.06 eV per atom and volumes by 1.6% on average. Its competing phases and elements may have used any of our builds. Put on one zero, their energies agreed within 0.13 meV per atom in nine of ten, but about one magnetic run in fifty ended in another state."}, "notes": ["The hull is built from a list of measured and predicted phases of these elements, in the same method. Most of those were relaxed by a learned potential and then loosely by DFT, which in a few left the potential's cell as it was.", "A label such as Na1 counts that element's sites, in the structure's order.", "Our list of phases has no other structure of this formula, so none was compared.", "The gap in r²SCAN is typically 20 to 30% too narrow, by our tests."], "structure": {"cell": {"a": 12.023, "b": 7.901, "c": 12.318, "beta": 108.26}, "sites": [["Na", "4a", 0, 0.0718, 0], ["Na", "4a", 0.2199, 0.2915, 0.6811], ["In", "4a", 0.0433, 0.4116, 0.3175], ["In", "4a", 0.3606, 0.0524, 0.0157], ["Si", "4a", 0.2978, 0.2176, 0.2592], ["S", "4a", 0.0235, 0.279, 0.4901], ["S", "4a", 0.2235, 0.0071, 0.3188], ["S", "4a", 0.2243, 0.2354, 0.079], ["S", "4a", 0.256, 0.4432, 0.3359], ["S", "4a", 0.421, 0.2045, 0.6333], ["S", "4a", 0.4841, 0.2181, 0.3083]], "relaxed_in": "r²SCAN", "before_relaxation": {"source": "a measured one from the Crystallography Open Database", "space_group": "Cc", "cell": {"a": 11.983, "b": 7.786, "c": 12.126, "beta": 108.15}, "sites": [["Na", "4a", 0, 0.0696, 0], ["Na", "4a", 0.2175, 0.3169, 0.661], ["In", "4a", 0.0348, 0.4168, 0.3085], ["In", "4a", 0.3516, 0.0585, 0.0054], ["Si", "4a", 0.2909, 0.22, 0.2539], ["S", "4a", 0.0159, 0.2791, 0.4813], ["S", "4a", 0.216, 0.0031, 0.3085], ["S", "4a", 0.2194, 0.2454, 0.0715], ["S", "4a", 0.2478, 0.4441, 0.3333], ["S", "4a", 0.4147, 0.1982, 0.623], ["S", "4a", 0.4765, 0.2237, 0.3024]]}}, "values": {"formation_energy_eV_per_atom": -1.029, "energy_above_hull_meV_per_atom": 0, "cohesive_energy_eV_per_atom": 3.7, "band_gap_eV": 2.85, "gap_is_direct": true, "least_direct_gap_eV": 2.85, "density_g_per_cm3": 2.96, "volume_Å3_per_atom": 25.26, "magnetic_order": "none", "dimensions_of_bonding": 3, "is_polar": true, "nearest_neighbours_Å": {"Si–S": 2.12, "In–S": 2.45, "Na–S": 2.75}, "neighbours": {"Na1": "5 S at 2.77 to 3.00 Å [distorted NaS₅ trigonal bipyramid]", "Na2": "4 S at 2.75 to 2.90 Å [NaS₄ tetrahedron, angles 94 to 121°]", "In1 and In2": "4 S at 2.45 to 2.52 Å [InS₄ tetrahedron, angles 97 to 117°]", "Si": "4 S (2 at 2.12, 1 at 2.13 and 1 at 2.15 Å) [SiS₄ tetrahedron, angles 104 to 115°]", "S1 and S5": "2 In at 2.45 to 2.47 Å (100 to 102° apart) and 2 Na at 2.75 to 2.79 Å", "S2, S3 and S6": "1 Si at 2.12 to 2.13 Å, 1 In at 2.49 to 2.52 Å (Si–S–In 101 to 106°) and 1 Na at 2.84 to 2.90 Å", "S4": "1 Si at 2.15 Å, 1 In at 2.51 Å and 2 Na at 2.77 and 3.00 Å"}, "shortest_distances_of_other_pairs_Å": {"In–Si": 3.56, "Na–Si": 3.6, "In–In": 3.77, "Na–In": 3.88}, "lowest_mixture_of_other_formulas": [{"formula": "Na2Si2S5", "space_group": "Cmcm", "share_of_atoms": 0.409, "formation_energy_eV_per_atom": -1.066, "structure_is_from": "the Materials Project"}, {"formula": "NaInS2", "space_group": "R-3m", "share_of_atoms": 0.364, "formation_energy_eV_per_atom": -1.107, "structure_is_from": "the Materials Project"}, {"formula": "In2S3", "space_group": "I4_1/amd", "share_of_atoms": 0.227, "formation_energy_eV_per_atom": -0.767, "structure_is_from": "the Materials Project"}], "energy_above_that_mixture_meV_per_atom": -17}, "measured": ["Measured at an unlisted temperature: a = 11.983 Å, b = 7.786 Å, c = 12.126 Å and β = 108.15° (Yohannan and Vidyasagar, Journal of Solid State Chemistry, 2016; COD 1561502). The relaxed volume is 3.4% larger. In the measured cell, the relaxed fractional coordinates put every atom within 0.26 Å of its measured place.", "Measured: band gap 3.27 eV (monoclinic).", "Measured: density 3.065 g/cm³ (monoclinic, single crystal, X-ray density).", "Measured: density 3.065 g/cm³ (monoclinic, single crystal, calculated from cell, X-ray).", "Measured: volume 24.43 Å³/atom (293 K, diffraction)."], "notes_on_the_results": {"notes": ["DFT reaches this structure both by itself and after a learned potential has taken the relaxation's first steps. No distortion of lower symmetry was looked for, except any that an order of spins or orbitals brings, so the crystal may be unstable against one.", "Through its 5 S, Na1 shares an edge with 1 Si, and corners with 3 Na (Na–S–Na 94 to 117°), 7 In and 1 Si. Through its 4 S, Na2 shares corners with 3 Na (Na–S–Na 94 to 117°), 6 In and 2 Si. Through its 4 S, In1 shares corners with 7 Na, 2 In (In–S–In 100 to 102°) and 2 Si. Through its 4 S, In2 shares corners with 6 Na, 2 In (In–S–In 100 to 102°) and 2 Si. Through its 4 S, Si shares an edge with 1 Na, and corners with 3 Na and 4 In.", "The formation energy is relative to bcc Na, tetragonal In, diamond Si and orthorhombic S₈.", "The relaxed crystal is itself among the listed phases, one from the Materials Project, and the Materials Project or the COD lists a sample in its space group.", "No moments survive from a start with parallel spins.", "The band gap is direct, at Γ."]}, "run_times": {"relaxation_and_ground_state": ["The learned potential PET-MAD, first guess at the structure, which DFT may not use (22 atoms): 13 s on 4 vCPUs (AMD EPYC).", "r²SCAN single point, 3 runs (22 atoms): from 14 s to 22 s (both of those: 24 k-points, spin-polarised) on 16 vCPUs (Intel Xeon), summing to 54 s.", "r²SCAN relaxation, 2 runs (22 atoms, 6 steps): 11 s (15 k-points) and 20 s (24 k-points) on 16 vCPUs (Intel Xeon).", "r²SCAN single point with band energies (22 atoms, 24 k-points, bands at 50 k-points): 26 s on 16 vCPUs (Intel Xeon).", "r²SCAN single point with band energies (22 atoms, 24 k-points, bands at 5 k-points): 14 s on 4 vCPUs (AMD EPYC).", "Together these used 31 vCPU-minutes."]}}